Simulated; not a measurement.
{"formula": "Sc2TiRu2", "space_group": "Cmmm", "property": "orbital make-up of the electronic states", "method": {"name": "r²SCAN, with Löwdin's projections of the states", "program": "our DFT code", "known_error": "In our tests on 61 crystals, our DFT code and VASP agreed within 0.05 eV on a centre and 1 point on a share nine times in ten, but another choice of orbitals often changes a share by 10 to 60% of itself, and typically moves a centre by 0.1 eV, or by 0.3 for an early metal's d and 0.7 for a metal's p."}, "notes": ["Our DFT code projects the states on free atoms' orbitals, made orthogonal by Löwdin's method, and our own script averages over energy, so counts and shares are approximate.", "A shell's centre is the mean energy of the middle 80% of its filled states, over all its element's atoms, and its marks are the means around their 10% and 90% points. Its count includes its share of the bonds, so a formally empty shell has one too.", "Energies are from the Fermi level, and states are counted down to −12 eV, or −17 for Sc 3d and Ti 3d. A shell may have gaps between its marks, so its centre is a mean and needn't be a level. Weight in a distant band can pull a mark far out, and the centre too.", "Densities of states are of both spins, and are converged to about 5%, except beside narrow peaks and in dips. Those at the Fermi level are averaged over about 0.1 eV, so beside a steep edge they take in its tail.", "The rest of the states lies in shells that aren't named, such as most elements' outer s, or in no orbital, as between the atoms. Most metals' empty p shells aren't projected on, so their neighbours' counts and shares take in part of that weight.", "The d shell of Sc is wide enough to take in part of the neighbours' states, so its weight in the filled states and at the Fermi level can be too high."], "values": {"filled_shells": {"Sc 3d": {"electrons_per_atom": 1.8, "centre_eV": -1.73, "lower_mark_eV": -3.5, "upper_mark_eV": -0.4}, "Ti 3d": {"electrons_per_atom": 2.7, "centre_eV": -2.49, "lower_mark_eV": -4.0, "upper_mark_eV": -0.7}, "Ru 4d": {"electrons_per_atom": 7.4, "centre_eV": -2.49, "lower_mark_eV": -3.9, "upper_mark_eV": -1.1}}, "states_at_the_fermi_level_per_eV_per_atom": 0.45, "mean_states_per_eV_per_atom_in_ranges_from_the_fermi_level": {"−1.5 to 0 eV": 0.86, "−0.3 to 0 eV": 0.43, "0 to 0.3 eV": 0.49, "0 to 1.5 eV": 0.85}, "shares_at_the_fermi_level_percent": {"Sc 3d": 50, "Ru 4d": 15, "Ti 3d": 10, "the rest": 25}, "states_at_the_fermi_level_per_eV_per_atom_of_its_element": {"Sc 3d": 0.56, "Ti 3d": 0.23, "Ru 4d": 0.17}}, "structure": {"cell": {"a": 3.11, "b": 19.068, "c": 3.089}, "sites": [["Sc", "4i", 0, 0.1645, 0], ["Ti", "2a", 0, 0, 0], ["Ru", "4j", 0, 0.4204, 0.5]], "relaxed_in": "r²SCAN", "starting_structure": "a calculated one from the Alexandria database"}, "ground_state": {"method": "r²SCAN", "program": "our DFT code", "energy_above_hull_meV_per_atom": 88, "magnetic_order": "none"}, "notes_on_the_results": {"notes": ["Within 1.5 eV of the Fermi level the density of states, per eV and atom and averaged over about 0.1 eV, is highest (2.09) at the upper end of that range. Within 1.5 eV of the Fermi level it is lowest (0.43) at −0.10 eV."]}, "run_times": {"this_property": ["Our DFT code, r²SCAN single point with density of states (5 atoms, 12×12×12 k-mesh, 21×21×21 k-mesh for the density of states): 73 s on 16 vCPUs (Intel Xeon)."]}}